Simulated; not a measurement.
{"formula": "Cu3(AsO4)2", "space_group": "P2_1/c", "property": "band gap", "method": {"name": "HSE06, without phonons or spin–orbit coupling", "program": "dft", "known_error": "In our tests on nine magnetic oxides of copper, HSE06's gap was always wider than the measured one, by 1.4 eV on average."}, "notes": ["Excitations within a partly filled d shell can absorb light far below this gap.", "Coordinates of k are in the reciprocal axes of the conventional cell.", "The remaining notes are on the crystal's structure and ground state.", "r²SCAN can choose the wrong magnetic order, or give one to a crystal that really has none."], "structure": {"cell": {"a": 5.416, "b": 11.589, "c": 5.092, "beta": 111.84}, "sites": [["Cu", "2a", 0, 0, 0], ["Cu", "4e", 0.3559, 0.1639, 0.7488], ["As", "4e", 0.2352, 0.6147, 0.1088], ["O", "4e", 0.0417, 0.1845, 0.4079], ["O", "4e", 0.2306, 0.0106, 0.7913], ["O", "4e", 0.2792, 0.5823, 0.805], ["O", "4e", 0.493, 0.1881, 0.1709]], "relaxed_in": "r²SCAN", "starting_structure": "a measured one from the Crystallography Open Database"}, "values": {"band_gap_eV": 3.79, "gap_type": "indirect", "valence_top_at": "zone-boundary point k = (0, 0, 0.5)", "conduction_bottom_at": "zone-boundary point k = (0, 0.5, 0)", "least_direct_gap_eV": 3.9, "least_direct_gap_at": "zone-boundary point k = (0, 0.5, 0.5)", "sizes_of_the_largest_moments_within_atomic_spheres_μB": {"Cu": 0.78}}, "ground_state": {"method": "r²SCAN", "program": "dft", "energy_above_hull_meV_per_atom": 0, "band_gap_eV": 1.24, "magnetic_order": "antiferromagnetic"}, "run_times": {"this_property": ["HSE06 single point with band energies (26 atoms, 24 k-points, bands at 6 k-points, spin-polarised): 1.7 min on 16 vCPUs (AMD EPYC)."]}}